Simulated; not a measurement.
{"formula": "K(H3PO4)(H2PO4)", "space_group": "P2_1/c", "property": "elastic stiffness", "method": {"name": "r²SCAN, from the stresses under strains of about 1% with the atoms relaxed, at 0 K", "program": "dft", "known_error": "In our tests of r²SCAN on semiconductors and insulators without moments, the bulk modulus was typically 6% from the measured one (167 crystals), and the shear modulus 4%, mostly too high (57)."}, "notes": ["The constants are the independent ones, in Voigt's notation, with x along a and y in the plane of a and b.", "The first three moduli are a polycrystal's, as Hill's means of Reuss's and Voigt's bounds, and they give the sound speeds and the Debye temperature. The hydrostatic bulk modulus is a single crystal's, in the limit of zero pressure. The minimum conductivity is Cahill's estimate of what vibrations alone would carry in the same solid fully disordered, at high temperature, and isn't the crystal's.", "An elastically stable crystal can still have unstable vibrations.", "The remaining notes are on the crystal's structure and ground state.", "The gap in r²SCAN is typically 20 to 30% too narrow, by our tests."], "structure": {"cell": {"a": 7.86, "b": 10.654, "c": 9.596, "beta": 114.74}, "sites": [["K", "4e", 0.2141, 0.1262, 0.1349], ["H", "4e", 0.0215, 0.708, 0.6773], ["H", "4e", 0.1247, 0.0301, 0.4504], ["H", "4e", 0.3036, 0.581, 0.3688], ["H", "4e", 0.4379, 0.077, 0.694], ["H", "4e", 0.4307, 0.7444, 0.0194], ["P", "4e", 0.1171, 0.068, 0.7285], ["P", "4e", 0.3475, 0.7221, 0.711], ["O", "4e", 0.0727, 0.4953, 0.8386], ["O", "4e", 0.0842, 0.1999, 0.7788], ["O", "4e", 0.1408, 0.7113, 0.6093], ["O", "4e", 0.2079, 0.0764, 0.6184], ["O", "4e", 0.243, 0.4996, 0.3816], ["O", "4e", 0.4008, 0.7023, 0.3575], ["O", "4e", 0.4233, 0.5835, 0.7513], ["O", "4e", 0.4571, 0.7137, 0.1257]], "relaxed_in": "r²SCAN", "starting_structure": "a calculated one from the Materials Project"}, "values": {"bulk_modulus_GPa": 18.4, "shear_modulus_GPa": 8.9, "young_modulus_GPa": 23.0, "poisson_ratio": 0.29, "elastically_stable": true, "elastic_constants_GPa": {"C11": 31.4, "C12": 10.6, "C13": 14.6, "C22": 25.7, "C23": 11.6, "C33": 38.8, "C44": 8.2, "C55": 9.1, "C66": 10.1, "C15": 2.4, "C25": 1.3, "C35": -5.9, "C46": 0.9}, "density_g_per_cm3": 2.13, "hydrostatic_bulk_modulus_GPa": 18.0, "bulk_modulus_bounds_GPa": [18.0, 18.8], "shear_modulus_bounds_GPa": [8.4, 9.4], "universal_anisotropy_index": 0.67, "bulk_over_shear_modulus": 2.07, "young_moduli_along_x_y_z_GPa": [22.3, 20.2, 24.2], "linear_compressibilities_along_x_y_z_per_TPa": [17.9, 26.7, 10.8], "longitudinal_sound_speed_km_per_s": 3.77, "transverse_sound_speed_km_per_s": 2.04, "mean_sound_speed_km_per_s": 2.28, "debye_temperature_K": 302, "minimum_lattice_thermal_conductivity_W_per_m_K": 0.86}, "ground_state": {"method": "r²SCAN", "program": "dft", "energy_above_hull_meV_per_atom": 0, "magnetic_order": "none"}, "run_times": {"this_property": ["r²SCAN relaxation in a fixed cell for the elastic constants, 9 runs (64 atoms, 24 k-points): from 38 s (6 steps) to 74 s (9 steps) on 16 vCPUs (AMD EPYC), summing to 8.7 min."]}}